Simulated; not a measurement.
{"formula": "Ti3Sn", "space_group": "Pmmn", "property": "optical response and colour of a metal", "method": {"name": "r²SCAN", "program": "dft", "known_error": "In our tests on 21 metals, its reflectance near 633 nm missed the measured one by 4 percentage points in the median, but by 19 to 28 in copper, TiN and AuAl₂, and in an earlier test by 38 in VN."}, "notes": ["The spectrum is that of independent particles, without local fields or spin–orbit coupling. The free electrons' damping isn't calculated, but taken as 0.1 eV. The transitions between bands are smeared by 0.1 eV, and their lifetimes, which would smooth peaks and dips, are left out.", "A reflectance is a flat surface's at normal incidence, and the colour is that of its mirror reflection in daylight. They and ε are means over polarisations. The film is free-standing and has that mean ε, and the sunlight is AM1.5G. The sphere is far smaller than the wavelength, and a value for a range is a mean over photon energy.", "These are the figures of the magnetic order that is given, and can change much with that order. The plasma energy and colour can be far off if the moments are false.", "The lowest plasmon is taken as the first energy at which ε₁ rises through zero with an ε₂ under 2, or under 5 if that zero is sharp. The strongest peak of energy loss can lie far higher. Over 8 eV ε₁ often grazes zero, so the plasmon can be many eV wide, and another zero could have counted. Its energy hasn't been tested against measurement.", "The remaining notes are on the crystal's structure and ground state.", "r²SCAN can give a metal moments that are too large, or that the real one lacks, and can choose the wrong order."], "caution": "The crystal's structure or ground state is in some doubt; see the notes after the results.", "values": {"unscreened_plasma_energy_of_free_electrons_eV": 1.9, "least_unscreened_plasma_energy_over_polarisations_eV": 1.58, "polarisation_of_plasmon_and_onset": "along c", "lowest_plasmon_eV": 16.9, "interband_onset_eV": null, "reflectance_percent": {"450 nm": 50, "550 nm": 51, "633 nm": 53, "650 nm": 54}, "permittivity_at_633_nm": {"ε1": 2.0, "ε2": 21}, "interband_ε2": {"0.5 eV": 64, "0.75 eV": 45, "1 eV": 35, "1.25 eV": 29, "1.5 eV": 29, "2 eV": 21, "3 eV": 16, "5 eV": 7.7}, "colour_CIELAB": {"L*": 77, "a*": 1, "b*": 1, "C*": 2}, "sunlight_absorbed_by_an_opaque_piece_percent": 45, "daylight_through_a_10_nm_film_percent": 24, "width_of_hyperbolic_range_eV": 0.0, "absorption_of_a_small_sphere_in_water_um2_per_um3": {"400 to 700 nm": 14, "700 to 1350 nm": 4.6}, "mean_interband_ε2_from_800_to_2500_nm": 38}, "structure": {"origin_choice": 2, "cell": {"a": 4.759, "b": 5.755, "c": 5.279}, "sites": [["Ti", "2a", 0.25, 0.25, 0.1505], ["Ti", "4e", 0.25, 0.0019, 0.6452], ["Sn", "2b", 0.25, 0.75, 0.1592]], "relaxed_in": "r²SCAN", "starting_structure": "a calculated one from the Open Quantum Materials Database"}, "ground_state": {"method": "r²SCAN", "program": "dft", "energy_above_hull_meV_per_atom": 24, "magnetic_order": "antiferromagnetic"}, "notes_on_the_results": {"notes": ["The free electrons' plasma energy is 1.90 eV (2.0 along a, 1.6 along b and 2.1 along c). The plasmon is given for light polarised along c, where the crystal conducts best. That polarisation's ε₁ first rises through zero at 0.16 eV, but with an ε₂ of 108 that is too damped to count as a plasmon. The lowest zero that is sharp, or has little loss, is the plasmon at 16.90 eV.", "For light polarised along c, the ε₂ of the transitions between bands is already over 1 at 0.3 eV, the lowest energy that is looked at, so no onset is given. A clear window, in which it stays under 1 just above the plasmon, is looked for only where the plasmon lies under 5 eV.", "At 633 nm, by axis, ε is 0.59 + 20i along a, 5.9 + 21i along b and −0.36 + 23i along c. Depending on the polarisation, it reflects 53% along a, 51% along b and 56% along c, a contrast of 5 points.", "The absorption of a small sphere of it in water has no strong, clear peak between 0.5 and 5 eV, but rises to 60 μm² per μm³ by 5 eV. The sphere's plasmon needs ε₁ near −3.5 and a small ε₂.", "From 1.91 eV to 2.58 eV, ε₁ is negative for one polarisation and positive for another, and that is the widest of several such stretches. But to count as hyperbolic it has to be larger in size than ε₂ in both, and no such range is 0.05 eV wide. Within that stretch it comes nearest at 2.28 eV, where ε is 4.1 + 17i along a, 5.3 + 19i along b and −3.0 + 18i along c.", "The remaining notes are on the crystal's structure and ground state.", "The crystal lies 24 meV per atom above another structure of this formula, one built by analogy in space group Pm-3n.", "Another structure of this formula, one from the Materials Project in space group Cmcm, lies 11 meV per atom below the crystal."]}, "run_times": {"this_property": ["r²SCAN single point with independent-particle optics (8 atoms, 630 k-points, 315-point k-mesh for the optics, 124 bands, k·p interpolation between the k-points, spin-polarised): 2.9 min on 16 vCPUs (Intel Xeon)."]}}